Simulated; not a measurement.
{"material": "amorphous Sc₀.₇Er₀.₃O₁.₅ on GaN", "family": "amorphous insulators on GaN and silicon carbide", "design": {"channel": "GaN", "host": "Sc", "guest": "Er", "share": 0.3, "nitrogen": 0}, "what": "one cell of amorphous Sc₀.₇Er₀.₃O₁.₅", "formula": "Er12Sc28O60", "method": "Quenched from the melt with the learned potential PET-MAD, which also gave the vibrations, and relaxed with its cell in r²SCAN (our DFT code). The gap with vibrations is from one snapshot, so its difference from the gap at rest is noisy. A gap is at Γ. It passes over one filled level for every 20 anions, and up to as many empty ones that are spread over fewer than ten atoms. Our DFT code is version 0.2.0, and VASP is version 6.6.1, in our patched build r10. PET-MAD gives forces in two ways, as the gradient of its energy and by a quicker direct prediction, which needn't agree with it. This cell was quenched with the gradient, and the glasses in the method's own check against measurements with the direct forces. The optical permittivity is from r²SCAN in VASP.", "check_against_measurements": {"summary": "Barriers for holes were compared with 18 photoemission values from three groups, mostly of simple oxides on GaN. A change of insulator within one group's values was 0.63 eV off, against 1.03 eV for predicting no change, but among the metal oxides alone it was hardly better than predicting no change. Barriers for electrons failed the same check (1.6 eV off, no better than no change), and oxynitrides, the interface's own dipole and the other properties are unchecked.", "properties": {"barrier for holes": {"bar": "missed, with an error in a change of 0.63 eV, where 0.5 was allowed and predicting no change gives 1.03", "least_change_taken_as_resolved": "0.65 eV"}}, "failed": {"barrier for electrons": "an error in a change of 1.63 eV, against a bar of 0.50 and 1.60 for predicting no change"}}, "known_limit": "Against 12 measured cases on GaN and SiC, ten of this method's conduction edges were within about 0.8 eV, as often high as low. MgO's was about 3 eV too low, and that of an oxide of Al and Ti 1.5 eV too high. So a change in the barrier for electrons between insulators was no better than predicting none. Where our DFT code holds a lanthanide's 4f shell in the core, it uses pslibrary's PAW files with an added f projector. That projector was set by agreement with VASP, so a repeat in VASP isn't wholly independent.", "caveats": ["The learned potential treated Er as Y. DFT has Er with its 4f shell in the core, so the edges leave out any 4f levels.", "By our own rule, a cell is partly crystallised if its cations' strongest Bragg peak is over half a perfect crystal's. Glassy ones have 0.15 to 0.4 of it, and some lie between.", "The hybrid's gaps of these glasses can miss those of real films by about 2 eV either way. Silica's is 9.9 eV against a measured 8.9 (Afanas'ev and Stesmans, 2000), and MgO's barriers on GaN are 2.3 eV for holes and 0.1 for electrons, against a measured 1.2 and 2.8 (Supardan and colleagues, 2019)."], "quench_ps": 13.8, "partly_crystallised": false, "density_g_cm3": 5.427, "optical_permittivity_zz": 4.081, "gap_ev": {"r2scan": 4.532, "hse06": 5.735, "dielectric_dependent_pbe0": 6.443, "dielectric_dependent_pbe0_with_vibrations": 6.216}, "cations": {"Er": {"anions_around": 6.667, "median_bond_angstrom": 2.248}, "Sc": {"anions_around": 5.679, "median_bond_angstrom": 2.099}}, "largest_force_left_ev_angstrom": 0.025, "structure_from_learned_potential": {"lattice_angstrom": [[10.959, 0.0, 0.0], [0.0, 10.959, 0.0], [0.0, 0.0, 10.959]], "sites_fractional": [["Sc", 0.3663, 0.2554, 0.6573], ["Sc", 0.238, 0.8182, 0.292], ["O", 0.9711, 0.0706, 0.6224], ["Er", 0.3642, 0.5659, 0.7961], ["Er", 0.6037, 0.1462, 0.0982], ["O", 0.2489, 0.3981, 0.4074], ["Sc", 0.5552, 0.291, 0.379], ["Er", 0.8841, 0.8877, 0.5307], ["O", 0.4925, 0.1682, 0.5049], ["O", 0.519, 0.3535, 0.6994], ["Sc", 0.3623, 0.1098, 0.9123], ["O", 0.4738, 0.0791, 0.7521], ["Sc", 0.8693, 0.2634, 0.9933], ["Er", 0.9435, 0.6444, 0.2792], ["O", 0.4214, 0.947, 0.3051], ["O", 0.6989, 0.0085, 0.2004], ["O", 0.5868, 0.72, 0.3954], ["Sc", 0.1672, 0.7419, 0.5339], ["O", 0.9991, 0.3796, 0.6787], ["O", 0.4993, 0.4882, 0.1225], ["Sc", 0.4593, 0.7224, 0.5273], ["Sc", 0.6544, 0.482, 0.7307], ["Sc", 0.7091, 0.5939, 0.4856], ["O", 0.2726, 0.9527, 0.8474], ["O", 0.5829, 0.6332, 0.6324], ["O", 0.7358, 0.8946, 0.6871], ["O", 0.2288, 0.4478, 0.1833], ["O", 0.7766, 0.4518, 0.5887], ["Sc", 0.3274, 0.0751, 0.1913], ["O", 0.8561, 0.6876, 0.5271], ["Sc", 0.636, 0.4526, 0.0009], ["O", 0.3107, 0.686, 0.1777], ["Er", 0.6189, 0.2145, 0.8052], ["O", 0.7509, 0.5774, 0.0626], ["Er", 0.6219, 0.6176, 0.2189], ["Sc", 0.9053, 0.5851, 0.9548], ["Sc", 0.676, 0.7522, 0.7982], ["Sc", 0.6235, 0.0257, 0.5873], ["O", 0.003, 0.1644, 0.8951], ["Sc", 0.3434, 0.5255, 0.3183], ["O", 0.492, 0.2509, 0.9589], ["O", 0.4665, 0.2229, 0.2289], ["Sc", 0.1266, 0.778, 0.8255], ["Sc", 0.8629, 0.0756, 0.2622], ["Er", 0.4045, 0.8201, 0.0376], ["Sc", 0.4053, 0.8944, 0.7395], ["O", 0.0844, 0.5811, 0.5585], ["O", 0.7115, 0.9682, 0.4448], ["O", 0.2659, 0.4149, 0.6803], ["O", 0.7412, 0.1186, 0.9436], ["O", 0.2516, 0.2101, 0.8043], ["O", 0.0868, 0.7481, 0.3607], ["O", 0.5115, 0.4675, 0.3792], ["O", 0.7497, 0.2506, 0.3796], ["O", 0.3183, 0.7323, 0.6711], ["O", 0.5082, 0.811, 0.8551], ["O", 0.2424, 0.172, 0.0555], ["Sc", 0.193, 0.594, 0.0632], ["Er", 0.868, 0.2618, 0.5678], ["O", 0.7896, 0.7709, 0.2537], ["O", 0.2448, 0.124, 0.5833], ["Sc", 0.9319, 0.5672, 0.6635], ["O", 0.4484, 0.0188, 0.0498], ["O", 0.9644, 0.9986, 0.3825], ["O", 0.9938, 0.4491, 0.2877], ["O", 0.9689, 0.4141, 0.9731], ["Sc", 0.6051, 0.8873, 0.3129], ["Sc", 0.3622, 0.0329, 0.4624], ["O", 0.3182, 0.677, 0.4233], ["O", 0.5788, 0.7981, 0.1384], ["O", 0.2614, 0.4605, 0.9386], ["O", 0.7936, 0.6078, 0.79], ["O", 0.7243, 0.316, 0.1141], ["O", 0.2158, 0.9297, 0.1384], ["O", 0.7659, 0.5256, 0.3248], ["O", 0.7395, 0.1434, 0.668], ["O", 0.9238, 0.9765, 0.1165], ["O", 0.0205, 0.6535, 0.0864], ["Er", 0.1142, 0.3579, 0.8448], ["Sc", 0.7696, 0.8609, 0.1011], ["O", 0.0368, 0.2649, 0.4519], ["O", 0.0368, 0.9266, 0.8914], ["O", 0.0674, 0.8388, 0.6587], ["O", 0.0385, 0.6174, 0.82], ["Sc", 0.0783, 0.0262, 0.0431], ["O", 0.5481, 0.5511, 0.8688], ["Sc", 0.1024, 0.0881, 0.4573], ["Er", 0.8493, 0.9991, 0.8268], ["Sc", 0.8348, 0.3639, 0.2601], ["Er", 0.1258, 0.0588, 0.7445], ["O", 0.2203, 0.9178, 0.4573], ["O", 0.2213, 0.1411, 0.3253], ["O", 0.7337, 0.3667, 0.8642], ["O", 0.9473, 0.2223, 0.18], ["Er", 0.363, 0.3509, 0.0755], ["O", 0.2685, 0.7029, 0.9269], ["O", 0.7829, 0.8322, 0.9223], ["Sc", 0.1229, 0.3223, 0.2854], ["Sc", 0.1383, 0.4131, 0.5484], ["O", 0.4734, 0.9076, 0.5613]]}, "structure_after_r2scan": {"lattice_angstrom": [[10.671, -0.086, -0.296], [-0.086, 10.748, 0.036], [-0.296, 0.036, 11.282]], "sites_fractional": [["Sc", 0.3648, 0.2503, 0.6649], ["Sc", 0.2405, 0.813, 0.2873], ["O", 0.9646, 0.0773, 0.6118], ["Er", 0.3639, 0.5671, 0.7997], ["Er", 0.6129, 0.154, 0.1044], ["O", 0.2468, 0.3959, 0.4124], ["Sc", 0.5473, 0.2924, 0.3845], ["Er", 0.8732, 0.8918, 0.542], ["O", 0.485, 0.1758, 0.5132], ["O", 0.5177, 0.3558, 0.7122], ["Sc", 0.3632, 0.1142, 0.9175], ["O", 0.4685, 0.0905, 0.7594], ["Sc", 0.8821, 0.2652, 0.0045], ["Er", 0.9377, 0.6413, 0.2491], ["O", 0.425, 0.9493, 0.3121], ["O", 0.7099, 0.0073, 0.1965], ["O", 0.5826, 0.7227, 0.3959], ["Sc", 0.1584, 0.7433, 0.5214], ["O", 0.9983, 0.3721, 0.6735], ["O", 0.5098, 0.4909, 0.1103], ["Sc", 0.4615, 0.7323, 0.5294], ["Sc", 0.6574, 0.4843, 0.7316], ["Sc", 0.7055, 0.59, 0.4827], ["O", 0.267, 0.9528, 0.8554], ["O", 0.582, 0.634, 0.6301], ["O", 0.7304, 0.8995, 0.6923], ["O", 0.2348, 0.4376, 0.1835], ["O", 0.7711, 0.4505, 0.5933], ["Sc", 0.3327, 0.0755, 0.1924], ["O", 0.8466, 0.6925, 0.5414], ["Sc", 0.6472, 0.4681, 0.0019], ["O", 0.318, 0.6798, 0.1804], ["Er", 0.623, 0.2204, 0.8194], ["O", 0.7647, 0.6017, 0.0703], ["Er", 0.6152, 0.6168, 0.2256], ["Sc", 0.9127, 0.5838, 0.947], ["Sc", 0.6662, 0.7499, 0.7982], ["Sc", 0.6188, 0.0339, 0.5957], ["O", 0.0022, 0.1564, 0.895], ["Sc", 0.3344, 0.5284, 0.324], ["O", 0.4976, 0.2551, 0.9646], ["O", 0.4714, 0.2238, 0.227], ["Sc", 0.1346, 0.7726, 0.8082], ["Sc", 0.8919, 0.0445, 0.239], ["Er", 0.3995, 0.824, 0.0347], ["Sc", 0.3962, 0.9015, 0.742], ["O", 0.0755, 0.5791, 0.5531], ["O", 0.6994, 0.9752, 0.4562], ["O", 0.2634, 0.4169, 0.6844], ["O", 0.7429, 0.1228, 0.9562], ["O", 0.2445, 0.2081, 0.8032], ["O", 0.088, 0.7319, 0.3418], ["O", 0.5125, 0.4755, 0.3682], ["O", 0.7331, 0.2637, 0.3959], ["O", 0.3063, 0.7336, 0.6779], ["O", 0.5023, 0.8198, 0.8579], ["O", 0.2453, 0.1685, 0.0524], ["Sc", 0.1981, 0.587, 0.0591], ["Er", 0.8598, 0.2578, 0.5681], ["O", 0.7854, 0.7771, 0.2592], ["O", 0.2391, 0.1138, 0.5879], ["Sc", 0.93, 0.566, 0.6619], ["O", 0.4548, 0.0224, 0.056], ["O", 0.9595, 0.9802, 0.3888], ["O", 0.9964, 0.4503, 0.2711], ["O", 0.9881, 0.4146, 0.9738], ["Sc", 0.6153, 0.8905, 0.313], ["Sc", 0.3562, 0.0352, 0.4591], ["O", 0.3156, 0.6791, 0.428], ["O", 0.5726, 0.7948, 0.1374], ["O", 0.2714, 0.4557, 0.9384], ["O", 0.8002, 0.6136, 0.7898], ["O", 0.7365, 0.3261, 0.1174], ["O", 0.2263, 0.9213, 0.1305], ["O", 0.77, 0.5275, 0.3252], ["O", 0.739, 0.1513, 0.6866], ["O", 0.9374, 0.9548, 0.098], ["O", 0.0293, 0.6582, 0.0754], ["Er", 0.1163, 0.3602, 0.8381], ["Sc", 0.754, 0.8431, 0.0946], ["O", 0.0221, 0.2661, 0.443], ["O", 0.0296, 0.9148, 0.871], ["O", 0.068, 0.8444, 0.6467], ["O", 0.0489, 0.6047, 0.8142], ["Sc", 0.0902, 0.0086, 0.0207], ["O", 0.5598, 0.5683, 0.8636], ["Sc", 0.0945, 0.0862, 0.4594], ["Er", 0.8405, 0.0012, 0.8378], ["Sc", 0.8361, 0.3565, 0.2752], ["Er", 0.116, 0.0576, 0.7408], ["O", 0.2147, 0.9139, 0.4466], ["O", 0.2216, 0.1366, 0.3264], ["O", 0.7426, 0.377, 0.8752], ["O", 0.9542, 0.2134, 0.1845], ["Er", 0.3695, 0.3506, 0.079], ["O", 0.2722, 0.6985, 0.9272], ["O", 0.7713, 0.8361, 0.922], ["Sc", 0.1236, 0.3171, 0.2829], ["Sc", 0.1334, 0.4109, 0.5468], ["O", 0.4644, 0.9148, 0.5739]]}, "run_times": ["r²SCAN and HSE06 on the channel's crystal in our DFT code (4 atoms): 11 s on 16 vCPUs (Intel Xeon).", "melt and quench of the insulator on the channel with PET-MAD, 10 runs (287 atoms): 1,365 to 4,571 s each on 16 vCPUs (AMD EPYC).", "r²SCAN relaxation of the stack in our DFT code, 10 runs (377 atoms): 403 to 1,712 s each on 16 vCPUs (AMD EPYC, Intel Xeon).", "melt, quench and vibrations of the glass with PET-MAD, on its energy's gradient, 6 runs (100 atoms): 4,101 to 4,257 s each on 4 vCPUs (AMD EPYC).", "r²SCAN relaxation of the glass in our DFT code, 6 runs (100 atoms): 101 to 444 s each on 16 vCPUs (AMD EPYC, Intel Xeon).", "levels of the glass in our DFT code, once with HSE06 and twice with dielectric-dependent PBE0, 6 runs (100 atoms): 224 to 337 s each on 16 vCPUs (AMD EPYC)."]}